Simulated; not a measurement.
{"formula": "PdTiTeO6", "space_group": "P-31c", "property": "magnetic ground state among collinear orders", "method": {"name": "r²SCAN", "program": "dft", "known_error": "On insulators without a U in our tests, it told rightly whether a magnet has a net moment or is an antiferromagnet in 124 of 135, missed measured ordered moments by 0.4 μB on average, and gave an order to 9 of 22 that really have none. Its competing phases and elements may have used any of our builds. Put on one zero, their energies agreed within 0.13 meV per atom in nine of ten, but about one magnetic run in fifty ended in another state."}, "notes": ["The moments are spins alone, and a site's is that within a sphere whose radius is about 0.4 of its atom's shortest bond.", "The values with spin–orbit coupling rest on a further run, with no atom moved and the spins started along c. All the others leave it out."], "caution": "Some of these results are doubtful; see the notes after them.", "values": {"magnetic_order": "antiferromagnetic", "kind_of_order_is_decided_in_this_method": true, "net_moment_μB_per_formula_unit": 0.0, "site_moments_μB": {"Pd": [1.35, -1.35], "O": [0.05, -0.05]}, "with_spin_orbit": {"sizes_of_spin_moments_μB": {"Pd": 1.34}}, "without_it_on_the_same_k_points": {"sizes_of_spin_moments_μB": {"Pd": 1.35}}, "list_of_orders": [{"order": "the ground state's order (spins opposed in all of the Pd–Pd pairs at 4.60 Å and none at 5.15 Å)", "energy_meV_per_magnetic_atom": -31}, {"order": "spins opposed in none of the Pd–Pd pairs at 4.60 Å and 2/3 at 5.15 Å", "energy_meV_per_magnetic_atom": -25}, {"order": "spins opposed in half of the Pd–Pd pairs at 4.60 Å and 2/3 at 5.15 Å", "energy_meV_per_magnetic_atom": -19.5}, {"order": "spins opposed in half of the Pd–Pd pairs at 4.60 Å and none at 5.15 Å", "energy_meV_per_magnetic_atom": -15.8}, {"order": "parallel spins", "energy_meV_per_magnetic_atom": 0}]}, "structure": {"cell": {"a": 5.151, "c": 9.204}, "sites": [["Pd", "2b", 0, 0, 0], ["Ti", "2c", "1/3", "2/3", 0.25], ["Te", "2d", "2/3", "1/3", 0.25], ["O", "12i", 0.0053, 0.3672, 0.6363]], "relaxed_in": "r²SCAN", "starting_structure": "a calculated one from the Alexandria database"}, "ground_state": {"method": "r²SCAN", "program": "dft", "energy_above_hull_meV_per_atom": 58}, "notes_on_the_results": {"notes": ["By their coarse meshes of k-points, the list's energies can be several meV off.", "Spins are opposed in all of the Pd–Pd pairs at 4.60 Å and in none at 5.15 Å. The spins form alternating (001) layers, 4.6 Å apart.", "This is the lowest state found from eight collinear starts. The list's distances and energies, per Pd, are from rougher runs with fewer k-points, on the structure relaxed from parallel spins. With the full k-points, and relaxed only where that promised a gain, this state lies 31 meV per Pd below parallel spins. Relaxing this order promised next to no gain, so its structure is the one to which the parallel start relaxed. The list leaves out further states, from −14.2 up.", "By our own fit to the orders' energies, the couplings compete. So a non-collinear order, which this search leaves out, may be lower.", "Without a U, the gap in r²SCAN of a compound with moments on an open d shell can be several times too narrow."]}}